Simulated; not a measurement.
{"formula": "Ba2Au3Al4Ge", "space_group": "P-4m2", "property": "Bader charges", "method": {"name": "r²SCAN, with Bader's analysis of the density", "program": "our DFT code", "known_error": "In our tests on over 100 crystals, our DFT code's and VASP's mean charges of an element differed by 0.01 e in the median, and by about 0.3 e at most, in perchlorates, where our DFT code's match a calculation with all the electrons."}, "notes": ["Sites are numbered by element in the order of the structure's list, and are given only where an element's atoms differ by 0.05 e or more.", "A Bader charge is not an oxidation state: in a salt it's usually smaller, and in an alloy it also counts how the atoms share the space.", "Our own script averages the atoms' charges, and gives any maximum of the density on a bond between two like atoms of a non-metal or metalloid to those atoms.", "Electrons between the atoms, as in an electride, count as an atom's unless the density has a maximum there.", "The values leave out spin–orbit coupling."], "structure": {"cell": {"a": 4.606, "c": 10.66}, "sites": [["Ba", "2g", 0, 0.5, 0.2469], ["Au", "1a", 0, 0, 0], ["Au", "2g", 0, 0.5, 0.6233], ["Al", "1c", 0.5, 0.5, 0.5], ["Al", "1d", 0, 0, 0.5], ["Al", "2g", 0, 0.5, 0.8717], ["Ge", "1b", 0.5, 0.5, 0]], "relaxed_in": "r²SCAN", "starting_structure": "a calculated one from the Alexandria database"}, "values": {"mean_charges_e": {"Ba": 1.25, "Au": -2.24, "Al": 1.38, "Ge": -1.26}, "charges_of_unlike_sites_e": {"Au1": -1.7, "Au2": -2.51, "Al1": 1.42, "Al2": 1.42, "Al3": 1.33}, "mean_basin_volumes_Å3": {"Ba": 25.2, "Au": 34.2, "Al": 11.4, "Ge": 27.5}}, "ground_state": {"method": "r²SCAN", "program": "our DFT code", "energy_above_hull_meV_per_atom": 54, "magnetic_order": "none"}, "run_times": {"this_property": ["Our DFT code, r²SCAN single point with Bader charges (10 atoms, 384 k-points): 36 s on 4 vCPUs (AMD EPYC)."]}}